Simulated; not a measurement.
{"formula": "Rb2Li2SiO4", "space_group": "P-1", "property": "self-trapping of a carrier as a small polaron", "of": {"carrier": "electron"}, "method": {"name": "r²SCAN supercell at one k-point, searched from several distortions in PBEsol, with the carrier's self-interaction avoided by taking its energy from an orbital of the distorted, neutral cell and its forces from a run with a twentieth of it", "program": "VASP 6.6.1, with our DFT code for the permittivities", "known_error": "In 34 cases in oxides and halides, of which only three were free holes, it agreed with measurement on whether a carrier traps itself."}, "notes": ["A starting distortion around a single atom was calculated for Rb, and for no other element.", "Only a few of the crystal's bonds and sites were distorted, so a trap elsewhere isn't ruled out.", "The remaining notes are on the crystal's structure and ground state.", "The gap in r²SCAN is typically 20 to 30% too narrow, by our tests."], "values": {"trapping_energy_eV": 0.0}, "structure": {"cell": {"a": 5.458, "b": 5.634, "c": 8.672, "alpha": 83.65, "beta": 74.92, "gamma": 85.94}, "sites": [["Rb", "2i", 0.025, 0.1521, 0.2651], ["Rb", "2i", 0.2911, 0.7256, 0.0205], ["Li", "2i", 0.1971, 0.593, 0.4197], ["Li", "2i", 0.4287, 0.1857, 0.4387], ["Si", "2i", 0.3535, 0.3137, 0.72], ["O", "2i", 0.1398, 0.3581, 0.6128], ["O", "2i", 0.2298, 0.2057, 0.9023], ["O", "2i", 0.4196, 0.8663, 0.3807], ["O", "2i", 0.4994, 0.5598, 0.7191]], "relaxed_in": "r²SCAN", "starting_structure": "a calculated one from the Materials Project"}, "ground_state": {"method": "r²SCAN", "program": "our DFT code", "energy_above_hull_meV_per_atom": 0, "magnetic_order": "none"}, "notes_on_the_results": {"notes": ["The supercell has 72 atoms, and its images lie 10.3 Å apart. In that cell, at one mean-value k-point, away from Γ, VASP relaxed three starting distortions with PBEsol, in which none bound the electron, and then the likeliest of them with r²SCAN. In r²SCAN, at that k-point, the undistorted cell's lowest empty orbital is 72% on Rb and 21% on O, counting only what lies within spheres about the atoms, which would miss much of it if it is s-like.", "No self-trapped electron was found. From the likeliest starting structure it spread too far to count as localised in both functionals, even when the forces that it exerts on the atoms were artificially increased. So the trapping energy is given as 0. A large polaron, wider than the cell, isn't ruled out."]}, "run_times": {"this_property": ["Our DFT code, r²SCAN single point (18 atoms, 36 k-points): 9 s on 4 vCPUs (Intel Xeon).", "Our DFT code, r²SCAN DFPT Γ-point phonons, permittivity and Born charges with their ground state (18 atoms, 36 k-points, further k-points of its own for the field's response): 1.7 min on 4 vCPUs (Intel Xeon 6975P-C).", "pydefect, finite-size charge corrections, 3 runs: 2 to 4 s each on 4 vCPUs (Intel Xeon), summing to 10 s."]}}